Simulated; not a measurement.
{"material": "amorphous Be₀.₅Hf₀.₅O₀.₉₁N₀.₃₉ on GaN", "family": "amorphous insulators on GaN and silicon carbide", "design": {"channel": "GaN", "host": "Be", "guest": "Hf", "share": 0.5, "nitrogen": 0.3}, "what": "one periodic stack of amorphous Be₀.₅Hf₀.₅O₀.₉₁N₀.₃₉ and GaN(0001), with two interfaces", "formula": "Be28Ga120Hf28H18N144O57", "method": "Quenched from the melt with the learned potential PET-MAD, and partly relaxed in r²SCAN with the channel's inner planes held. The barriers use this stack's line-up, HSE06 edges for the channel, and dielectric-dependent PBE0 edges for the vibrating glass. The channel is two mirrored halves, whose backs are capped with hydrogen and face each other across a gap.", "check_against_measurements": {"summary": "Barriers for holes were compared with 18 photoemission values from three groups, mostly of simple oxides on GaN. A change of insulator within one group's values was 0.63 eV off, against 1.03 eV for predicting no change, but among the metal oxides alone it was hardly better than predicting no change. Barriers for electrons failed the same check (1.6 eV off, no better than no change), and oxynitrides, the interface's own dipole and the other properties are unchecked.", "properties": {"barrier for holes": {"bar": "missed, with an error in a change of 0.63 eV, where 0.5 was allowed and predicting no change gives 1.03", "least_change_taken_as_resolved": "0.65 eV"}}, "failed": {"barrier for electrons": "an error in a change of 1.63 eV, against a bar of 0.50 and 1.60 for predicting no change"}}, "known_limit": "Against 12 measured cases on GaN and SiC, ten of this method's conduction edges were within about 0.8 eV, as often high as low. MgO's was about 3 eV too low, and that of an oxide of Al and Ti 1.5 eV too high. So a change in the barrier for electrons between insulators was no better than predicting none.", "caveats": ["By our own rule, a cell is partly crystallised if its cations' strongest Bragg peak is over half a perfect crystal's. Glassy ones have 0.15 to 0.4 of it, and some lie between.", "The hybrid's gaps of these glasses can miss those of real films by about 2 eV either way. Silica's is 9.9 eV against a measured 8.9 (Afanas'ev and Stesmans, 2000), and MgO's barriers on GaN are 2.3 eV for holes and 0.1 for electrons, against a measured 1.2 and 2.8 (Supardan and colleagues, 2019)."], "against_photoemission": "This very pair wasn't compared. In the check's HfO₂ on GaN, the barrier for holes is 0.31 eV above the median of 2 series of measurements (whose values span 1.3 eV). Nitrogen moves the valence edge, and this design may miss by another amount.", "quench_ps": 13.8, "partly_crystallised": false, "strongest_bragg_peak_of_the_cations": 0.15, "barriers_ev": {"electrons": 1.335, "holes": 0.3}, "r2scan_gap_at_one_k_point_ev": 1.822, "largest_force_left_ev_angstrom": 0.055, "structure_from_learned_potential": {"lattice_angstrom": [[9.567, 5.524, 0.0], [-9.567, 5.524, 0.0], [0.0, 0.0, 44.748]], "sites_fractional": [["Ga", 0.999, 0.5018, 0.626], ["Ga", 0.1629, 0.8319, 0.6281], ["Ga", 0.0015, 0.0007, 0.6256], ["Ga", 0.1653, 0.3326, 0.627], ["Ga", 0.3284, 0.6654, 0.6271], ["Ga", 0.3294, 0.1645, 0.6264], ["Ga", 0.5012, 0.5053, 0.627], ["Ga", 0.6687, 0.8363, 0.6267], ["Ga", 0.4942, 0.0007, 0.6263], ["Ga", 0.6647, 0.3314, 0.6255], ["Ga", 0.833, 0.6699, 0.6274], ["Ga", 0.8306, 0.1675, 0.6248], ["N", 0.165, 0.6662, 0.6119], ["N", 0.3286, 0.9985, 0.6121], ["N", 0.1666, 0.1687, 0.6123], ["N", 0.3314, 0.4996, 0.613], ["N", 0.4986, 0.8337, 0.6144], ["N", 0.4975, 0.3346, 0.6138], ["N", 0.6665, 0.6695, 0.6123], ["N", 0.8337, 0.0021, 0.612], ["N", 0.6636, 0.1646, 0.6118], ["N", 0.8311, 0.5007, 0.6125], ["N", 0.9985, 0.8346, 0.6121], ["N", 0.9991, 0.3331, 0.6127], ["Ga", 0.1666, 0.6668, 0.5688], ["Ga", 0.332, 0.9991, 0.5688], ["Ga", 0.1668, 0.167, 0.5686], ["Ga", 0.3332, 0.5, 0.5692], ["Ga", 0.4997, 0.8332, 0.5694], ["Ga", 0.4995, 0.3336, 0.5692], ["Ga", 0.6673, 0.6673, 0.5688], ["Ga", 0.8335, 0.9999, 0.5685], ["Ga", 0.6662, 0.1663, 0.5683], ["Ga", 0.8334, 0.5006, 0.5689], ["Ga", 0.0001, 0.8332, 0.5689], ["Ga", 0.0004, 0.3336, 0.5688], ["N", 0.0, 0.5, 0.5547], ["N", 0.1667, 0.8333, 0.5547], ["N", 0.0, 0.0, 0.5547], ["N", 0.1667, 0.3333, 0.5547], ["N", 0.3333, 0.6667, 0.5547], ["N", 0.3333, 0.1667, 0.5547], ["N", 0.5, 0.5, 0.5547], ["N", 0.6667, 0.8333, 0.5547], ["N", 0.5, 0.0, 0.5547], ["N", 0.6667, 0.3333, 0.5547], ["N", 0.8333, 0.6667, 0.5547], ["N", 0.8333, 0.1667, 0.5547], ["Ga", 0.0, 0.5, 0.5109], ["Ga", 0.1667, 0.8333, 0.5109], ["Ga", 0.0, 0.0, 0.5109], ["Ga", 0.1667, 0.3333, 0.5109], ["Ga", 0.3333, 0.6667, 0.5109], ["Ga", 0.3333, 0.1667, 0.5109], ["Ga", 0.5, 0.5, 0.5109], ["Ga", 0.6667, 0.8333, 0.5109], ["Ga", 0.5, 0.0, 0.5109], ["Ga", 0.6667, 0.3333, 0.5109], ["Ga", 0.8333, 0.6667, 0.5109], ["Ga", 0.8333, 0.1667, 0.5109], ["N", 0.1667, 0.6667, 0.4966], ["N", 0.3333, 1.0, 0.4966], ["N", 0.1667, 0.1667, 0.4966], ["N", 0.3333, 0.5, 0.4966], ["N", 0.5, 0.8333, 0.4966], ["N", 0.5, 0.3333, 0.4966], ["N", 0.6667, 0.6667, 0.4966], ["N", 0.8333, 1.0, 0.4966], ["N", 0.6667, 0.1667, 0.4966], ["N", 0.8333, 0.5, 0.4966], ["N", 0.0, 0.8333, 0.4966], ["N", 1.0, 0.3333, 0.4966], ["Ga", 0.1667, 0.6667, 0.4529], ["Ga", 0.3333, 1.0, 0.4529], ["Ga", 0.1667, 0.1667, 0.4529], ["Ga", 0.3333, 0.5, 0.4529], ["Ga", 0.5, 0.8333, 0.4529], ["Ga", 0.5, 0.3333, 0.4529], ["Ga", 0.6667, 0.6667, 0.4529], ["Ga", 0.8333, 1.0, 0.4529], ["Ga", 0.6667, 0.1667, 0.4529], ["Ga", 0.8333, 0.5, 0.4529], ["Ga", 0.0, 0.8333, 0.4529], ["Ga", 1.0, 0.3333, 0.4529], ["N", 0.0, 0.5, 0.4386], ["N", 0.1667, 0.8333, 0.4386], ["N", 0.0, 0.0, 0.4386], ["N", 0.1667, 0.3333, 0.4386], ["N", 0.3333, 0.6667, 0.4386], ["N", 0.3333, 0.1667, 0.4386], ["N", 0.5, 0.5, 0.4386], ["N", 0.6667, 0.8333, 0.4386], ["N", 0.5, 0.0, 0.4386], ["N", 0.6667, 0.3333, 0.4386], ["N", 0.8333, 0.6667, 0.4386], ["N", 0.8333, 0.1667, 0.4386], ["Ga", 0.0, 0.5, 0.3949], ["Ga", 0.1667, 0.8333, 0.3949], ["Ga", 0.0, 0.0, 0.3949], ["Ga", 0.1667, 0.3333, 0.3949], ["Ga", 0.3333, 0.6667, 0.3949], ["Ga", 0.3333, 0.1667, 0.3949], ["Ga", 0.5, 0.5, 0.3949], ["Ga", 0.6667, 0.8333, 0.3949], ["Ga", 0.5, 0.0, 0.3949], ["Ga", 0.6667, 0.3333, 0.3949], ["Ga", 0.8333, 0.6667, 0.3949], ["Ga", 0.8333, 0.1667, 0.3949], ["N", 0.1667, 0.6667, 0.3806], ["N", 0.3333, 1.0, 0.3806], ["N", 0.1667, 0.1667, 0.3806], ["N", 0.3333, 0.5, 0.3806], ["N", 0.5, 0.8333, 0.3806], ["N", 0.5, 0.3333, 0.3806], ["N", 0.6667, 0.6667, 0.3806], ["N", 0.8333, 1.0, 0.3806], ["N", 0.6667, 0.1667, 0.3806], ["N", 0.8333, 0.5, 0.3806], ["N", 0.0, 0.8333, 0.3806], ["N", 1.0, 0.3333, 0.3806], ["H", 0.3333, 1.0, 0.3578], ["H", 0.1667, 0.1667, 0.3578], ["H", 0.3333, 0.5, 0.3578], ["H", 0.5, 0.8333, 0.3578], ["H", 0.6667, 0.6667, 0.3578], ["H", 0.6667, 0.1667, 0.3578], ["H", 0.8333, 0.5, 0.3578], ["H", 0.0, 0.8333, 0.3578], ["H", 1.0, 0.3333, 0.3578], ["Ga", 0.9986, 0.5026, 0.0012], ["Ga", 0.1702, 0.8366, 0.9978], ["Ga", 0.9977, 0.0013, 0.9997], ["Ga", 0.1663, 0.3349, 0.0002], ["Ga", 0.3358, 0.6649, 0.9981], ["Ga", 0.3298, 0.1665, 0.9973], ["Ga", 0.5064, 0.5014, 0.003], ["Ga", 0.6637, 0.8273, 0.9985], ["Ga", 0.5009, 0.9947, 0.9989], ["Ga", 0.6621, 0.3349, 0.0041], ["Ga", 0.8374, 0.6699, 0.0005], ["Ga", 0.8411, 0.1729, 0.0054], ["N", 0.1701, 0.669, 0.013], ["N", 0.3369, 0.0024, 0.0129], ["N", 0.1645, 0.1674, 0.0138], ["N", 0.3356, 0.5001, 0.0134], ["N", 0.4996, 0.8296, 0.0141], ["N", 0.4929, 0.3289, 0.0158], ["N", 0.671, 0.6691, 0.0159], ["N", 0.8297, 0.998, 0.0146], ["N", 0.6671, 0.1662, 0.0143], ["N", 0.8323, 0.5012, 0.0153], ["N", 0.0053, 0.8377, 0.0143], ["N", 0.0053, 0.341, 0.0165], ["Ga", 0.1681, 0.668, 0.0573], ["Ga", 0.3336, 0.0005, 0.0569], ["Ga", 0.1668, 0.1667, 0.0575], ["Ga", 0.3334, 0.5005, 0.0578], ["Ga", 0.5002, 0.8326, 0.0576], ["Ga", 0.4978, 0.3319, 0.0588], ["Ga", 0.6678, 0.6677, 0.0586], ["Ga", 0.8327, 0.998, 0.0582], ["Ga", 0.6657, 0.1656, 0.0585], ["Ga", 0.8338, 0.5011, 0.0587], ["Ga", 0.0013, 0.8342, 0.0577], ["Ga", 0.0018, 0.3353, 0.0593], ["N", 0.0, 0.5, 0.0723], ["N", 0.1667, 0.8333, 0.0723], ["N", 0.0, 0.0, 0.0723], ["N", 0.1667, 0.3333, 0.0723], ["N", 0.3333, 0.6667, 0.0723], ["N", 0.3333, 0.1667, 0.0723], ["N", 0.5, 0.5, 0.0723], ["N", 0.6667, 0.8333, 0.0723], ["N", 0.5, 0.0, 0.0723], ["N", 0.6667, 0.3333, 0.0723], ["N", 0.8333, 0.6667, 0.0723], ["N", 0.8333, 0.1667, 0.0723], ["Ga", 0.0, 0.5, 0.1161], ["Ga", 0.1667, 0.8333, 0.1161], ["Ga", 0.0, 0.0, 0.1161], ["Ga", 0.1667, 0.3333, 0.1161], ["Ga", 0.3333, 0.6667, 0.1161], ["Ga", 0.3333, 0.1667, 0.1161], ["Ga", 0.5, 0.5, 0.1161], ["Ga", 0.6667, 0.8333, 0.1161], ["Ga", 0.5, 0.0, 0.1161], ["Ga", 0.6667, 0.3333, 0.1161], ["Ga", 0.8333, 0.6667, 0.1161], ["Ga", 0.8333, 0.1667, 0.1161], ["N", 0.1667, 0.6667, 0.1304], ["N", 0.3333, 1.0, 0.1304], ["N", 0.1667, 0.1667, 0.1304], ["N", 0.3333, 0.5, 0.1304], ["N", 0.5, 0.8333, 0.1304], ["N", 0.5, 0.3333, 0.1304], ["N", 0.6667, 0.6667, 0.1304], ["N", 0.8333, 1.0, 0.1304], ["N", 0.6667, 0.1667, 0.1304], ["N", 0.8333, 0.5, 0.1304], ["N", 0.0, 0.8333, 0.1304], ["N", 1.0, 0.3333, 0.1304], ["Ga", 0.1667, 0.6667, 0.1741], ["Ga", 0.3333, 1.0, 0.1741], ["Ga", 0.1667, 0.1667, 0.1741], ["Ga", 0.3333, 0.5, 0.1741], ["Ga", 0.5, 0.8333, 0.1741], ["Ga", 0.5, 0.3333, 0.1741], ["Ga", 0.6667, 0.6667, 0.1741], ["Ga", 0.8333, 1.0, 0.1741], ["Ga", 0.6667, 0.1667, 0.1741], ["Ga", 0.8333, 0.5, 0.1741], ["Ga", 0.0, 0.8333, 0.1741], ["Ga", 1.0, 0.3333, 0.1741], ["N", 0.0, 0.5, 0.1884], ["N", 0.1667, 0.8333, 0.1884], ["N", 0.0, 0.0, 0.1884], ["N", 0.1667, 0.3333, 0.1884], ["N", 0.3333, 0.6667, 0.1884], ["N", 0.3333, 0.1667, 0.1884], ["N", 0.5, 0.5, 0.1884], ["N", 0.6667, 0.8333, 0.1884], ["N", 0.5, 0.0, 0.1884], ["N", 0.6667, 0.3333, 0.1884], ["N", 0.8333, 0.6667, 0.1884], ["N", 0.8333, 0.1667, 0.1884], ["Ga", 0.0, 0.5, 0.2322], ["Ga", 0.1667, 0.8333, 0.2322], ["Ga", 0.0, 0.0, 0.2322], ["Ga", 0.1667, 0.3333, 0.2322], ["Ga", 0.3333, 0.6667, 0.2322], ["Ga", 0.3333, 0.1667, 0.2322], ["Ga", 0.5, 0.5, 0.2322], ["Ga", 0.6667, 0.8333, 0.2322], ["Ga", 0.5, 0.0, 0.2322], ["Ga", 0.6667, 0.3333, 0.2322], ["Ga", 0.8333, 0.6667, 0.2322], ["Ga", 0.8333, 0.1667, 0.2322], ["N", 0.1667, 0.6667, 0.2465], ["N", 0.3333, 1.0, 0.2465], ["N", 0.1667, 0.1667, 0.2465], ["N", 0.3333, 0.5, 0.2465], ["N", 0.5, 0.8333, 0.2465], ["N", 0.5, 0.3333, 0.2465], ["N", 0.6667, 0.6667, 0.2465], ["N", 0.8333, 1.0, 0.2465], ["N", 0.6667, 0.1667, 0.2465], ["N", 0.8333, 0.5, 0.2465], ["N", 0.0, 0.8333, 0.2465], ["N", 1.0, 0.3333, 0.2465], ["H", 0.3333, 1.0, 0.2693], ["H", 0.1667, 0.1667, 0.2693], ["H", 0.3333, 0.5, 0.2693], ["H", 0.5, 0.8333, 0.2693], ["H", 0.6667, 0.6667, 0.2693], ["H", 0.6667, 0.1667, 0.2693], ["H", 0.8333, 0.5, 0.2693], ["H", 0.0, 0.8333, 0.2693], ["H", 1.0, 0.3333, 0.2693], ["N", 0.1967, 0.9559, 0.786], ["O", 0.3609, 0.551, 0.8319], ["Be", 0.2318, 0.4741, 0.8536], ["N", 0.165, 0.4998, 0.7177], ["Hf", 0.0018, 0.6652, 0.9324], ["Be", 0.6965, 0.5683, 0.9461], ["O", 0.4175, 0.2476, 0.8892], ["O", 0.1658, 0.3304, 0.6696], ["N", 0.3092, 0.1687, 0.9547], ["O", 0.1326, 0.1228, 0.9003], ["Be", 0.2781, 0.3199, 0.7559], ["Be", 0.781, 0.0257, 0.8893], ["Be", 0.7854, 0.1281, 0.8], ["O", 0.9958, 0.0269, 0.6672], ["O", 0.9778, 0.4706, 0.7636], ["Be", 0.5065, 0.6667, 0.7541], ["O", 0.1846, 0.6126, 0.8061], ["Hf", 0.4987, 0.6375, 0.931], ["Hf", 0.6049, 0.5114, 0.8675], ["Be", 0.9085, 0.8249, 0.8816], ["N", 0.3706, 0.2632, 0.7764], ["Hf", 0.3402, 0.8322, 0.9292], ["O", 0.6344, 0.3141, 0.9629], ["Be", 0.8501, 0.0155, 0.6724], ["Be", 0.5871, 0.7992, 0.8786], ["Be", 0.7286, 0.6308, 0.748], ["O", 0.6916, 0.158, 0.8191], ["Hf", 0.8385, 0.0142, 0.7468], ["N", 0.4796, 0.1511, 0.7175], ["O", 0.2182, 0.3526, 0.8717], ["O", 0.1537, 0.7317, 0.7507], ["N", 0.8086, 0.8196, 0.735], ["Hf", 0.4849, 0.318, 0.9321], ["Be", 0.6252, 0.9113, 0.9377], ["O", 0.9835, 0.4946, 0.9594], ["O", 0.2444, 0.0141, 0.8536], ["Hf", 0.4471, 0.4667, 0.8016], ["O", 0.6699, 0.3139, 0.6668], ["Be", 0.4806, 0.1376, 0.8878], ["O", 0.9212, 0.5165, 0.893], ["N", 0.3194, 0.3259, 0.7204], ["O", 0.3614, 0.6705, 0.9558], ["O", 0.7147, 0.8673, 0.6684], ["Hf", 0.5497, 0.2205, 0.8117], ["N", 0.8215, 0.3206, 0.7161], ["O", 0.0089, 0.8278, 0.9073], ["Hf", 0.7858, 0.8494, 0.8313], ["Hf", 0.1032, 0.8606, 0.8266], ["Be", 0.3473, 0.9581, 0.8616], ["O", 0.3058, 0.6455, 0.6685], ["Hf", 0.7964, 0.4795, 0.6921], ["O", 0.3693, 0.8473, 0.7194], ["Hf", 0.2488, 0.1932, 0.8585], ["Hf", 0.7798, 0.3156, 0.877], ["Be", 0.8626, 0.3306, 0.7509], ["O", 0.9805, 0.6401, 0.7116], ["Be", 0.0028, 0.0823, 0.7997], ["O", 0.3712, 0.4279, 0.9229], ["Hf", 0.4983, 0.3287, 0.7368], ["N", 0.9828, 0.6443, 0.834], ["N", 0.6467, 0.9973, 0.7291], ["O", 0.4878, 0.0308, 0.6671], ["Be", 0.6311, 0.0506, 0.847], ["N", 0.1421, 0.8034, 0.6688], ["O", 0.5494, 0.5088, 0.9625], ["O", 0.5097, 0.547, 0.6678], ["O", 0.1736, 0.662, 0.9112], ["O", 0.571, 0.8693, 0.8446], ["Hf", 0.1379, 0.9991, 0.9346], ["N", 0.6278, 0.235, 0.9075], ["O", 0.8245, 0.1469, 0.668], ["O", 0.364, 0.9751, 0.8988], ["N", 0.8461, 0.6823, 0.9579], ["O", 0.441, 0.3337, 0.8355], ["O", 0.2664, 0.4311, 0.7746], ["O", 0.9113, 0.8078, 0.8021], ["N", 0.1728, 0.8372, 0.9546], ["O", 0.6426, 0.5105, 0.9144], ["Be", 0.8283, 0.8241, 0.9528], ["N", 0.4977, 0.6852, 0.7188], ["O", 0.5741, 0.5811, 0.7668], ["Be", 0.4037, 0.0933, 0.6836], ["O", 0.8702, 0.2056, 0.9631], ["O", 0.7627, 0.8852, 0.8782], ["O", 0.3085, 0.1418, 0.6683], ["N", 0.8303, 0.6668, 0.6697], ["N", 0.5272, 0.984, 0.9563], ["O", 0.1219, 0.5162, 0.8596], ["N", 0.8324, 0.0134, 0.802], ["Be", 0.0761, 0.5197, 0.8931], ["Hf", 0.3898, 0.7396, 0.8198], ["Hf", 0.322, 0.9711, 0.7468], ["O", 0.0255, 0.3683, 0.9121], ["Hf", 0.1941, 0.6991, 0.6977], ["O", 0.7669, 0.1272, 0.8689], ["O", 0.9824, 0.4747, 0.6673], ["O", 0.7681, 0.0451, 0.9233], ["Hf", 0.1732, 0.309, 0.9169], ["N", 0.163, 0.9828, 0.7241], ["Hf", 0.1611, 0.1332, 0.698], ["Be", 0.0944, 0.5928, 0.8339], ["O", 0.4246, 0.7165, 0.7764], ["O", 0.9747, 0.9135, 0.8522], ["N", 0.666, 0.5143, 0.7193], ["Hf", 0.6536, 0.1412, 0.6962], ["Hf", 0.682, 0.6989, 0.6952], ["Hf", 0.7993, 0.5757, 0.8082], ["N", 0.7216, 0.4175, 0.8481], ["Be", 0.0094, 0.3728, 0.9486], ["Be", 0.8832, 0.5853, 0.8644], ["Be", 0.5083, 0.841, 0.7206], ["Hf", 0.3441, 0.5089, 0.6957], ["Hf", 0.1915, 0.5641, 0.7634], ["O", 0.5055, 0.0753, 0.7759], ["O", 0.1458, 0.1503, 0.8173], ["O", 0.7943, 0.1864, 0.7677], ["Hf", 0.6803, 0.174, 0.945], ["O", 0.6556, 0.3888, 0.7868], ["O", 0.5296, 0.6377, 0.8845], ["O", 0.2902, 0.8279, 0.8398], ["O", 0.5064, 0.0934, 0.854], ["O", 0.8059, 0.6682, 0.8728], ["Be", 0.9901, 0.7402, 0.6824], ["N", 0.9657, 0.9926, 0.9563], ["O", 0.5183, 0.8248, 0.91], ["Hf", 0.013, 0.866, 0.7569], ["O", 0.8696, 0.6375, 0.7631], ["N", 0.6463, 0.6209, 0.825], ["O", 0.0369, 0.0636, 0.7668], ["O", 0.1348, 0.348, 0.9598], ["Be", 0.8803, 0.0759, 0.9481], ["Be", 0.9829, 0.6068, 0.7474], ["Be", 0.6316, 0.0859, 0.7574], ["O", 0.9789, 0.1508, 0.716], ["Hf", 0.002, 0.3378, 0.6945], ["Be", 0.2238, 0.12, 0.789], ["N", 0.6696, 0.8047, 0.9555]]}, "structure_after_r2scan": {"lattice_angstrom": [[9.567, 5.524, 0.0], [-9.567, 5.524, 0.0], [0.0, 0.0, 44.748]], "sites_fractional": [["Ga", 0.9995, 0.5014, 0.6261], ["Ga", 0.1637, 0.8319, 0.6283], ["Ga", 0.0028, 0.0019, 0.6259], ["Ga", 0.1667, 0.3338, 0.6272], ["Ga", 0.3293, 0.6661, 0.6275], ["Ga", 0.3305, 0.165, 0.6267], ["Ga", 0.5024, 0.5067, 0.6272], ["Ga", 0.6702, 0.8373, 0.6269], ["Ga", 0.4957, 0.0026, 0.6267], ["Ga", 0.666, 0.3324, 0.6259], ["Ga", 0.8344, 0.6708, 0.6277], ["Ga", 0.8313, 0.168, 0.6253], ["N", 0.1657, 0.6661, 0.612], ["N", 0.3299, 0.9994, 0.6122], ["N", 0.1681, 0.1697, 0.6124], ["N", 0.3327, 0.5007, 0.613], ["N", 0.4999, 0.835, 0.6145], ["N", 0.4986, 0.3356, 0.6139], ["N", 0.6678, 0.6708, 0.6123], ["N", 0.8349, 0.003, 0.612], ["N", 0.665, 0.1658, 0.6119], ["N", 0.8322, 0.5013, 0.6125], ["N", 0.9997, 0.8358, 0.6121], ["N", 0.0001, 0.3331, 0.6127], ["Ga", 0.1666, 0.6669, 0.569], ["Ga", 0.3322, 0.9993, 0.5691], ["Ga", 0.1669, 0.1672, 0.5689], ["Ga", 0.3332, 0.5001, 0.5694], ["Ga", 0.4999, 0.8334, 0.5697], ["Ga", 0.4996, 0.3338, 0.5695], ["Ga", 0.6674, 0.6673, 0.5691], ["Ga", 0.8337, 0.0001, 0.5687], ["Ga", 0.6663, 0.1664, 0.5686], ["Ga", 0.8335, 0.5008, 0.5691], ["Ga", 0.0002, 0.8334, 0.5691], ["Ga", 0.0005, 0.3336, 0.569], ["N", 0.0, 0.5, 0.5547], ["N", 0.1667, 0.8333, 0.5547], ["N", 0.0, 0.0, 0.5547], ["N", 0.1667, 0.3333, 0.5547], ["N", 0.3333, 0.6667, 0.5547], ["N", 0.3333, 0.1667, 0.5547], ["N", 0.5, 0.5, 0.5547], ["N", 0.6667, 0.8333, 0.5547], ["N", 0.5, 0.0, 0.5547], ["N", 0.6667, 0.3333, 0.5547], ["N", 0.8333, 0.6667, 0.5547], ["N", 0.8333, 0.1667, 0.5547], ["Ga", 0.0, 0.5, 0.5109], ["Ga", 0.1667, 0.8333, 0.5109], ["Ga", 0.0, 0.0, 0.5109], ["Ga", 0.1667, 0.3333, 0.5109], ["Ga", 0.3333, 0.6667, 0.5109], ["Ga", 0.3333, 0.1667, 0.5109], ["Ga", 0.5, 0.5, 0.5109], ["Ga", 0.6667, 0.8333, 0.5109], ["Ga", 0.5, 0.0, 0.5109], ["Ga", 0.6667, 0.3333, 0.5109], ["Ga", 0.8333, 0.6667, 0.5109], ["Ga", 0.8333, 0.1667, 0.5109], ["N", 0.1667, 0.6667, 0.4966], ["N", 0.3333, 1.0, 0.4966], ["N", 0.1667, 0.1667, 0.4966], ["N", 0.3333, 0.5, 0.4966], ["N", 0.5, 0.8333, 0.4966], ["N", 0.5, 0.3333, 0.4966], ["N", 0.6667, 0.6667, 0.4966], ["N", 0.8333, 1.0, 0.4966], ["N", 0.6667, 0.1667, 0.4966], ["N", 0.8333, 0.5, 0.4966], ["N", 0.0, 0.8333, 0.4966], ["N", 1.0, 0.3333, 0.4966], ["Ga", 0.1667, 0.6667, 0.4529], ["Ga", 0.3333, 1.0, 0.4529], ["Ga", 0.1667, 0.1667, 0.4529], ["Ga", 0.3333, 0.5, 0.4529], ["Ga", 0.5, 0.8333, 0.4529], ["Ga", 0.5, 0.3333, 0.4529], ["Ga", 0.6667, 0.6667, 0.4529], ["Ga", 0.8333, 1.0, 0.4529], ["Ga", 0.6667, 0.1667, 0.4529], ["Ga", 0.8333, 0.5, 0.4529], ["Ga", 0.0, 0.8333, 0.4529], ["Ga", 1.0, 0.3333, 0.4529], ["N", 0.0, 0.5, 0.4386], ["N", 0.1667, 0.8333, 0.4386], ["N", 0.0, 0.0, 0.4386], ["N", 0.1667, 0.3333, 0.4386], ["N", 0.3333, 0.6667, 0.4386], ["N", 0.3333, 0.1667, 0.4386], ["N", 0.5, 0.5, 0.4386], ["N", 0.6667, 0.8333, 0.4386], ["N", 0.5, 0.0, 0.4386], ["N", 0.6667, 0.3333, 0.4386], ["N", 0.8333, 0.6667, 0.4386], ["N", 0.8333, 0.1667, 0.4386], ["Ga", 0.0, 0.5, 0.3949], ["Ga", 0.1667, 0.8333, 0.3949], ["Ga", 0.0, 0.0, 0.3949], ["Ga", 0.1667, 0.3333, 0.3949], ["Ga", 0.3333, 0.6667, 0.3949], ["Ga", 0.3333, 0.1667, 0.3949], ["Ga", 0.5, 0.5, 0.3949], ["Ga", 0.6667, 0.8333, 0.3949], ["Ga", 0.5, 0.0, 0.3949], ["Ga", 0.6667, 0.3333, 0.3949], ["Ga", 0.8333, 0.6667, 0.3949], ["Ga", 0.8333, 0.1667, 0.3949], ["N", 0.1667, 0.6667, 0.3806], ["N", 0.3333, 1.0, 0.3806], ["N", 0.1667, 0.1667, 0.3806], ["N", 0.3333, 0.5, 0.3806], ["N", 0.5, 0.8333, 0.3806], ["N", 0.5, 0.3333, 0.3806], ["N", 0.6667, 0.6667, 0.3806], ["N", 0.8333, 1.0, 0.3806], ["N", 0.6667, 0.1667, 0.3806], ["N", 0.8333, 0.5, 0.3806], ["N", 0.0, 0.8333, 0.3806], ["N", 1.0, 0.3333, 0.3806], ["H", 0.3333, 1.0, 0.3578], ["H", 0.1667, 0.1667, 0.3578], ["H", 0.3333, 0.5, 0.3578], ["H", 0.5, 0.8333, 0.3578], ["H", 0.6667, 0.6667, 0.3578], ["H", 0.6667, 0.1667, 0.3578], ["H", 0.8333, 0.5, 0.3578], ["H", 0.0, 0.8333, 0.3578], ["H", 1.0, 0.3333, 0.3578], ["Ga", 0.9981, 0.5003, 0.0008], ["Ga", 0.1697, 0.8339, 0.9973], ["Ga", 0.9977, 0.9995, 0.9996], ["Ga", 0.1658, 0.3332, 0.9999], ["Ga", 0.3357, 0.6628, 0.9979], ["Ga", 0.3293, 0.1639, 0.9972], ["Ga", 0.5062, 0.4991, 0.0031], ["Ga", 0.663, 0.8241, 0.9983], ["Ga", 0.5008, 0.9924, 0.9983], ["Ga", 0.6616, 0.3318, 0.0034], ["Ga", 0.8372, 0.667, 0.0004], ["Ga", 0.84, 0.1713, 0.0052], ["N", 0.1698, 0.6666, 0.0127], ["N", 0.3366, 0.9997, 0.0127], ["N", 0.1643, 0.1662, 0.0138], ["N", 0.3354, 0.4983, 0.0134], ["N", 0.4994, 0.8273, 0.014], ["N", 0.4934, 0.3268, 0.0157], ["N", 0.6712, 0.6668, 0.016], ["N", 0.8293, 0.9965, 0.0144], ["N", 0.6663, 0.164, 0.0144], ["N", 0.8317, 0.4981, 0.0151], ["N", 0.0052, 0.8356, 0.0142], ["N", 0.005, 0.3393, 0.0163], ["Ga", 0.168, 0.6677, 0.0571], ["Ga", 0.3337, 0.0001, 0.0567], ["Ga", 0.1667, 0.1666, 0.0574], ["Ga", 0.3332, 0.5003, 0.0576], ["Ga", 0.5002, 0.8325, 0.0574], ["Ga", 0.4978, 0.3317, 0.0587], ["Ga", 0.668, 0.6677, 0.0586], ["Ga", 0.8325, 0.9979, 0.0581], ["Ga", 0.6653, 0.1653, 0.0584], ["Ga", 0.8335, 0.5006, 0.0585], ["Ga", 0.0014, 0.834, 0.0576], ["Ga", 0.0018, 0.3352, 0.0591], ["N", 0.0, 0.5, 0.0723], ["N", 0.1667, 0.8333, 0.0723], ["N", 0.0, 0.0, 0.0723], ["N", 0.1667, 0.3333, 0.0723], ["N", 0.3333, 0.6667, 0.0723], ["N", 0.3333, 0.1667, 0.0723], ["N", 0.5, 0.5, 0.0723], ["N", 0.6667, 0.8333, 0.0723], ["N", 0.5, 0.0, 0.0723], ["N", 0.6667, 0.3333, 0.0723], ["N", 0.8333, 0.6667, 0.0723], ["N", 0.8333, 0.1667, 0.0723], ["Ga", 0.0, 0.5, 0.1161], ["Ga", 0.1667, 0.8333, 0.1161], ["Ga", 0.0, 0.0, 0.1161], ["Ga", 0.1667, 0.3333, 0.1161], ["Ga", 0.3333, 0.6667, 0.1161], ["Ga", 0.3333, 0.1667, 0.1161], ["Ga", 0.5, 0.5, 0.1161], ["Ga", 0.6667, 0.8333, 0.1161], ["Ga", 0.5, 0.0, 0.1161], ["Ga", 0.6667, 0.3333, 0.1161], ["Ga", 0.8333, 0.6667, 0.1161], ["Ga", 0.8333, 0.1667, 0.1161], ["N", 0.1667, 0.6667, 0.1304], ["N", 0.3333, 1.0, 0.1304], ["N", 0.1667, 0.1667, 0.1304], ["N", 0.3333, 0.5, 0.1304], ["N", 0.5, 0.8333, 0.1304], ["N", 0.5, 0.3333, 0.1304], ["N", 0.6667, 0.6667, 0.1304], ["N", 0.8333, 1.0, 0.1304], ["N", 0.6667, 0.1667, 0.1304], ["N", 0.8333, 0.5, 0.1304], ["N", 0.0, 0.8333, 0.1304], ["N", 1.0, 0.3333, 0.1304], ["Ga", 0.1667, 0.6667, 0.1741], ["Ga", 0.3333, 1.0, 0.1741], ["Ga", 0.1667, 0.1667, 0.1741], ["Ga", 0.3333, 0.5, 0.1741], ["Ga", 0.5, 0.8333, 0.1741], ["Ga", 0.5, 0.3333, 0.1741], ["Ga", 0.6667, 0.6667, 0.1741], ["Ga", 0.8333, 1.0, 0.1741], ["Ga", 0.6667, 0.1667, 0.1741], ["Ga", 0.8333, 0.5, 0.1741], ["Ga", 0.0, 0.8333, 0.1741], ["Ga", 1.0, 0.3333, 0.1741], ["N", 0.0, 0.5, 0.1884], ["N", 0.1667, 0.8333, 0.1884], ["N", 0.0, 0.0, 0.1884], ["N", 0.1667, 0.3333, 0.1884], ["N", 0.3333, 0.6667, 0.1884], ["N", 0.3333, 0.1667, 0.1884], ["N", 0.5, 0.5, 0.1884], ["N", 0.6667, 0.8333, 0.1884], ["N", 0.5, 0.0, 0.1884], ["N", 0.6667, 0.3333, 0.1884], ["N", 0.8333, 0.6667, 0.1884], ["N", 0.8333, 0.1667, 0.1884], ["Ga", 0.0, 0.5, 0.2322], ["Ga", 0.1667, 0.8333, 0.2322], ["Ga", 0.0, 0.0, 0.2322], ["Ga", 0.1667, 0.3333, 0.2322], ["Ga", 0.3333, 0.6667, 0.2322], ["Ga", 0.3333, 0.1667, 0.2322], ["Ga", 0.5, 0.5, 0.2322], ["Ga", 0.6667, 0.8333, 0.2322], ["Ga", 0.5, 0.0, 0.2322], ["Ga", 0.6667, 0.3333, 0.2322], ["Ga", 0.8333, 0.6667, 0.2322], ["Ga", 0.8333, 0.1667, 0.2322], ["N", 0.1667, 0.6667, 0.2465], ["N", 0.3333, 1.0, 0.2465], ["N", 0.1667, 0.1667, 0.2465], ["N", 0.3333, 0.5, 0.2465], ["N", 0.5, 0.8333, 0.2465], ["N", 0.5, 0.3333, 0.2465], ["N", 0.6667, 0.6667, 0.2465], ["N", 0.8333, 1.0, 0.2465], ["N", 0.6667, 0.1667, 0.2465], ["N", 0.8333, 0.5, 0.2465], ["N", 0.0, 0.8333, 0.2465], ["N", 1.0, 0.3333, 0.2465], ["H", 0.3333, 1.0, 0.2693], ["H", 0.1667, 0.1667, 0.2693], ["H", 0.3333, 0.5, 0.2693], ["H", 0.5, 0.8333, 0.2693], ["H", 0.6667, 0.6667, 0.2693], ["H", 0.6667, 0.1667, 0.2693], ["H", 0.8333, 0.5, 0.2693], ["H", 0.0, 0.8333, 0.2693], ["H", 1.0, 0.3333, 0.2693], ["N", 0.1961, 0.9547, 0.7863], ["O", 0.3567, 0.5453, 0.8321], ["Be", 0.2264, 0.466, 0.853], ["N", 0.1668, 0.5017, 0.7176], ["Hf", 0.9984, 0.6591, 0.9314], ["Be", 0.6944, 0.5634, 0.9465], ["O", 0.4203, 0.2431, 0.8889], ["O", 0.1672, 0.3335, 0.6696], ["N", 0.309, 0.1625, 0.9547], ["O", 0.1343, 0.1188, 0.9004], ["Be", 0.278, 0.318, 0.7559], ["Be", 0.7806, 0.0139, 0.8903], ["Be", 0.7932, 0.1353, 0.8013], ["O", 0.9984, 0.0295, 0.6671], ["O", 0.9786, 0.4728, 0.7637], ["Be", 0.5098, 0.6681, 0.7544], ["O", 0.1854, 0.6102, 0.8063], ["Hf", 0.4977, 0.6295, 0.9308], ["Hf", 0.6034, 0.5072, 0.8672], ["Be", 0.8992, 0.8179, 0.8817], ["N", 0.3696, 0.2625, 0.7766], ["Hf", 0.3381, 0.8255, 0.9287], ["O", 0.6332, 0.3071, 0.9622], ["Be", 0.8534, 0.0186, 0.6728], ["Be", 0.5854, 0.7907, 0.879], ["Be", 0.7311, 0.6344, 0.7476], ["O", 0.7103, 0.1743, 0.8223], ["Hf", 0.841, 0.0171, 0.7478], ["N", 0.4814, 0.1547, 0.718], ["O", 0.2147, 0.3467, 0.8717], ["O", 0.157, 0.7329, 0.7507], ["N", 0.8091, 0.8222, 0.7354], ["Hf", 0.4836, 0.3121, 0.9318], ["Be", 0.6226, 0.904, 0.9379], ["O", 0.9815, 0.4905, 0.959], ["O", 0.2441, 0.0101, 0.854], ["Hf", 0.445, 0.4658, 0.8013], ["O", 0.6714, 0.3176, 0.667], ["Be", 0.4835, 0.1324, 0.8873], ["O", 0.9176, 0.5091, 0.8915], ["N", 0.3216, 0.3274, 0.7204], ["O", 0.3609, 0.6659, 0.9556], ["O", 0.718, 0.87, 0.6683], ["Hf", 0.5617, 0.2321, 0.8134], ["N", 0.8224, 0.3218, 0.7166], ["O", 0.0026, 0.8224, 0.9074], ["Hf", 0.7832, 0.8466, 0.8313], ["Hf", 0.1008, 0.8581, 0.827], ["Be", 0.3466, 0.953, 0.8615], ["O", 0.3074, 0.648, 0.6686], ["Hf", 0.7978, 0.4811, 0.6925], ["O", 0.3732, 0.853, 0.7195], ["Hf", 0.2501, 0.1898, 0.8585], ["Hf", 0.7813, 0.307, 0.8738], ["Be", 0.8616, 0.3325, 0.7518], ["O", 0.9842, 0.6414, 0.7115], ["Be", 0.0037, 0.0814, 0.8], ["O", 0.3672, 0.4204, 0.923], ["Hf", 0.503, 0.333, 0.7378], ["N", 0.9802, 0.6398, 0.8329], ["N", 0.6486, 0.9995, 0.7302], ["O", 0.4914, 0.0362, 0.6672], ["Be", 0.6336, 0.045, 0.8474], ["N", 0.1447, 0.8064, 0.6689], ["O", 0.5468, 0.5027, 0.9627], ["O", 0.5108, 0.5506, 0.6677], ["O", 0.1715, 0.6563, 0.9101], ["O", 0.5747, 0.864, 0.8445], ["Hf", 0.1358, 0.9938, 0.9344], ["N", 0.634, 0.2322, 0.9057], ["O", 0.8252, 0.1476, 0.6681], ["O", 0.3655, 0.9705, 0.8986], ["N", 0.8455, 0.6771, 0.9579], ["O", 0.4403, 0.3321, 0.8353], ["O", 0.2659, 0.4303, 0.7742], ["O", 0.9097, 0.8066, 0.8021], ["N", 0.171, 0.8305, 0.9539], ["O", 0.6388, 0.5088, 0.9148], ["Be", 0.8283, 0.819, 0.9527], ["N", 0.4992, 0.6876, 0.7191], ["O", 0.5748, 0.5793, 0.7665], ["Be", 0.4067, 0.0974, 0.6839], ["O", 0.8686, 0.201, 0.9631], ["O", 0.7616, 0.8727, 0.8795], ["O", 0.3105, 0.1444, 0.6684], ["N", 0.8327, 0.6684, 0.6697], ["N", 0.5268, 0.9793, 0.9559], ["O", 0.1141, 0.5052, 0.8588], ["N", 0.8332, 0.0141, 0.8022], ["Be", 0.0708, 0.5123, 0.8923], ["Hf", 0.3892, 0.7356, 0.8203], ["Hf", 0.3274, 0.9757, 0.7479], ["O", 0.0218, 0.3629, 0.9119], ["Hf", 0.1979, 0.7036, 0.698], ["O", 0.7659, 0.1134, 0.8699], ["O", 0.9821, 0.4731, 0.6672], ["O", 0.7662, 0.0367, 0.9239], ["Hf", 0.1694, 0.3034, 0.9165], ["N", 0.1674, 0.9843, 0.7245], ["Hf", 0.1637, 0.1344, 0.6987], ["Be", 0.094, 0.5907, 0.8337], ["O", 0.429, 0.7165, 0.7772], ["O", 0.9713, 0.9081, 0.8526], ["N", 0.6676, 0.5181, 0.719], ["Hf", 0.6542, 0.1415, 0.6975], ["Hf", 0.6841, 0.7019, 0.6955], ["Hf", 0.7991, 0.5764, 0.807], ["N", 0.7149, 0.4084, 0.846], ["Be", 0.0084, 0.3692, 0.9482], ["Be", 0.8822, 0.5803, 0.8634], ["Be", 0.5098, 0.8438, 0.7217], ["Hf", 0.3467, 0.5106, 0.6964], ["Hf", 0.1915, 0.5637, 0.7634], ["O", 0.5123, 0.0785, 0.7779], ["O", 0.1456, 0.1468, 0.8178], ["O", 0.7974, 0.1893, 0.7688], ["Hf", 0.6804, 0.1685, 0.9434], ["O", 0.6577, 0.389, 0.7847], ["O", 0.524, 0.6292, 0.8841], ["O", 0.2867, 0.8197, 0.8408], ["O", 0.5066, 0.0849, 0.8535], ["O", 0.8041, 0.6596, 0.8725], ["Be", 0.9925, 0.7413, 0.6827], ["N", 0.9649, 0.9881, 0.9565], ["O", 0.518, 0.8186, 0.9099], ["Hf", 0.0159, 0.8673, 0.7569], ["O", 0.8726, 0.6405, 0.7623], ["N", 0.6441, 0.6182, 0.8249], ["O", 0.0386, 0.065, 0.7671], ["O", 0.1329, 0.344, 0.9596], ["Be", 0.8766, 0.0688, 0.9489], ["Be", 0.987, 0.6095, 0.7473], ["Be", 0.6357, 0.0879, 0.759], ["O", 0.9803, 0.1511, 0.716], ["Hf", 0.004, 0.3394, 0.695], ["Be", 0.225, 0.1199, 0.7894], ["N", 0.669, 0.7988, 0.9555]]}, "definitions": "The barrier for holes is the channel's valence edge less the insulator's, and that for electrons is the insulator's conduction edge less the channel's. By our own rule, the glass's valence edge passes over one filled level for every 20 anions, which in oxides usually puts it 0.2 to 0.7 eV under the highest, and with nitrogen can put it further. Its conduction edge passes over up to as many empty levels that are spread over fewer than ten atoms.", "run_times": ["r²SCAN and HSE06 on the channel's crystal (4 atoms): 11 s on 16 vCPUs (Intel Xeon).", "melt, quench and vibrations of the glass with PET-MAD, 6 runs (120 atoms): 2,384 to 2,789 s each on 4 vCPUs (AMD EPYC).", "r²SCAN relaxation of the glass in the DFT code, 6 runs (120 atoms): 161 to 2,088 s each on 16 vCPUs (AMD EPYC, Intel Xeon).", "levels of the glass in the DFT code, once with HSE06 and twice with dielectric-dependent PBE0, 6 runs (120 atoms): 482 to 999 s each on 16 vCPUs (AMD EPYC, Intel Xeon).", "melt and quench of the insulator on the channel with PET-MAD, 10 runs (305 atoms): 638 to 2,749 s each on 16 vCPUs (AMD EPYC, Intel Xeon).", "r²SCAN relaxation of the stack in the DFT code, 10 runs (395 atoms): 361 to 945 s each on 16 vCPUs (AMD EPYC, Intel Xeon)."]}